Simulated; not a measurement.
{"formula": "EuIr2P2", "space_group": "P3_221", "property": "refractive index and optical absorption", "method": {"name": "r²SCAN by independent particles, moved to HSE06's gap, without excitons, local fields, phonons or spin–orbit coupling", "program": "dft", "known_error": "In our test on PbTe, whose gap spin–orbit coupling nearly closes, this method falsely made it a solar cell of 28% efficiency."}, "notes": ["Spin–orbit coupling, which is left out, may change the gap and this spectrum.", "The onsets share the error of HSE06's gap. In our tests on three rock-salt chalcogenides of divalent europium, HSE06's gap was 1 to 1.5 eV narrower than the measured one, and we have no test on its other compounds.", "The remaining notes are on the crystal's structure and ground state.", "r²SCAN can make the volume of a compound of divalent Eu 5% too small.", "r²SCAN puts europium's filled 4f states too high, so the real gap may be much wider than r²SCAN's.", "The ground state's band edges weren't searched for again with spin–orbit coupling, so its gap with that may be too wide. The ground state's two gaps alone don't show whether spin–orbit coupling has inverted the bands.", "With spin–orbit coupling a gap in r²SCAN is usually too narrow, unless the bands are inverted, so it needn't be nearer the real one than the gap without.", "r²SCAN can choose the wrong magnetic order, or give one to a crystal that really has none."], "caution": "Some of these results are doubtful; see the notes after them.", "values": {"refractive_index_at_long_wavelengths": 5.46, "electronic_permittivity": 29.8, "refractive_index_at_589_nm": 4.16, "refractive_index_at_589_nm_by_polarisation": {"across c": 4.34, "along c": 3.87}, "birefringence_at_long_wavelengths": 0.442, "birefringence_at_589_nm": 0.487, "abbe_number": null, "onset_of_direct_absorption_at_1_per_μm_eV": 0.7, "onset_above_band_gap_eV": 0.01, "onset_of_direct_absorption_at_10_per_μm_eV": 0.78, "direct_absorption_at_589_nm_per_μm": 54, "efficiency_of_an_ideal_solar_cell_0.5_μm_thick_by_direct_absorption_percent": 23.4}, "structure": {"cell": {"a": 6.679, "c": 7.08}, "sites": [["Eu", "3a", 0.3964, 0, "2/3"], ["Ir", "3a", 0.8687, 0, "2/3"], ["Ir", "3b", 0.4882, 0, "1/6"], ["P", "6c", 0.1194, 0.7797, 0.0433]], "relaxed_in": "r²SCAN", "starting_structure": "a calculated one from the Materials Project"}, "ground_state": {"method": "r²SCAN", "program": "dft", "energy_above_hull_meV_per_atom": 0, "magnetic_order": "antiferromagnetic"}, "notes_on_the_results": {"notes": ["Spin–orbit coupling takes much of r²SCAN's gap, so this spectrum, which lacks it, may be far from the real one.", "Every transition is moved up by 0.38 eV, which makes the least direct gap 0.70 eV, as in HSE06. That is also its band gap.", "The transition across r²SCAN's least direct gap is weak: its Kane energy 2|p|²/m is 0.07 eV, as a mean over polarisations (0.08 across c and 0.04 along c). The first transition at that point whose mean Kane energy is 1 eV or more lies 1.77 eV higher. But absorption is strong just above that gap, so the transition across the least direct gap doesn't describe the edge.", "The polarisations' onsets lie close together: their spread, from where one reaches 1 per μm to where all do, is 0.01 eV.", "Up to 8 eV, the mean ε₂, smoothed, has a peak of 30 at 1.2 eV.", "Light of 589 nm lies above the direct gap, so the index there is the real part of a complex one, which we haven't tested and which can change fast with the wavelength. The mean index rises by 0.0104 from 656 to 486 nm, for an Abbe number of 301.2, which doesn't count, since the crystal absorbs at or near those wavelengths.", "Sunlight (AM1.5G) offers 60.8 mA/cm² above the band gap of 0.70 eV, of which a film 500 nm thick on a mirror, with no reflection at its front, absorbs 60.4. With only the radiative loss of a perfect absorber with that gap, a film's efficiency would be 23.4%. That is as uncertain as the absorption near the edge.", "The shift exceeds the gap that it corrects, so the strength of the absorption near the edge is uncertain. Where that absorption is strong, the index is uncertain too, even at long wavelengths. In a magnet one shift for all transitions is crude, and those within an ion's own shell, which colour many such crystals, are missing. If p, d or f levels of Ir form a band edge, spin–orbit coupling mixes them, which can brighten a weak or forbidden transition, though not one that parity forbids. r²SCAN misplaces the f levels of Eu, so the transitions from or to them are unreliable.", "The order of its spins splits polarisations that the given structure makes alike, so the spread of the onsets is unsure, and the birefringence may owe something to that order."]}, "run_times": {"this_property": ["HSE06 single point with band energies, 4 runs (30 atoms, 18 k-points, spin-polarised): from 5.4 min (bands at 10 k-points) to 5.8 min (bands at 15 k-points) on 32 vCPUs (AMD EPYC), summing to 23 min.", "PBEsol+U single point (30 atoms, 9 k-points, spin-polarised): 40 s on 4 vCPUs (AMD EPYC).", "HSE06 single point (30 atoms, 18 k-points, spin-polarised): 19 min on 16 vCPUs (AMD EPYC).", "r²SCAN single point with independent-particle optics, 2 runs (30 atoms, 72 k-points, spin-polarised): 5.6 min (1 k-point for the optics, 168 empty bands) and 80 min (240 empty bands) on 16 vCPUs (AMD EPYC).", "Together these used 40 vCPU-hours."]}}